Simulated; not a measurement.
{"material": "amorphous La₀.₇B₀.₃O₁.₂₉N₀.₁₄ on GaN", "family": "amorphous insulators on GaN and silicon carbide", "design": {"channel": "GaN", "host": "La", "guest": "B", "share": 0.3, "nitrogen": 0.1}, "what": "one periodic stack of amorphous La₀.₇B₀.₃O₁.₂₉N₀.₁₄ and GaN(0001), with two interfaces", "formula": "Ga120La30B13H18N127O63", "method": "Quenched from the melt with the learned potential PET-MAD, and partly relaxed in r²SCAN with the channel's inner planes held. The barriers use this stack's line-up, HSE06 edges for the channel, and dielectric-dependent PBE0 edges for the vibrating glass. The channel is two mirrored halves, whose backs are capped with hydrogen and face each other across a gap.", "check_against_measurements": {"summary": "Barriers for holes were compared with 18 photoemission values from three groups, mostly of simple oxides on GaN. A change of insulator within one group's values was 0.63 eV off, against 1.03 eV for predicting no change, but among the metal oxides alone it was hardly better than predicting no change. Barriers for electrons failed the same check (1.6 eV off, no better than no change), and oxynitrides, the interface's own dipole and the other properties are unchecked.", "properties": {"barrier for holes": {"bar": "missed, with an error in a change of 0.63 eV, where 0.5 was allowed and predicting no change gives 1.03", "least_change_taken_as_resolved": "0.65 eV"}}, "failed": {"barrier for electrons": "an error in a change of 1.63 eV, against a bar of 0.50 and 1.60 for predicting no change"}}, "known_limit": "Against 12 measured cases on GaN and SiC, ten of this method's conduction edges were within about 0.8 eV, as often high as low. MgO's was about 3 eV too low, and that of an oxide of Al and Ti 1.5 eV too high. So a change in the barrier for electrons between insulators was no better than predicting none.", "caveats": ["By our own rule, a cell is partly crystallised if its cations' strongest Bragg peak is over half a perfect crystal's. Glassy ones have 0.15 to 0.4 of it, and some lie between.", "The hybrid's gaps of these glasses can miss those of real films by about 2 eV either way. Silica's is 9.9 eV against a measured 8.9 (Afanas'ev and Stesmans, 2000), and MgO's barriers on GaN are 2.3 eV for holes and 0.1 for electrons, against a measured 1.2 and 2.8 (Supardan and colleagues, 2019)."], "against_photoemission": "This very pair wasn't compared. In the check's La₂O₃ on GaN, the barrier for holes is 0.97 eV below one group's measured value. Nitrogen moves the valence edge, and this design may miss by another amount.", "quench_ps": 13.8, "partly_crystallised": false, "strongest_bragg_peak_of_the_cations": 0.286, "barriers_ev": {"electrons": 1.727, "holes": 0.02}, "r2scan_gap_at_one_k_point_ev": 1.516, "largest_force_left_ev_angstrom": 0.383, "structure_from_learned_potential": {"lattice_angstrom": [[9.567, 5.524, 0.0], [-9.567, 5.524, 0.0], [0.0, 0.0, 47.114]], "sites_fractional": [["Ga", 0.9976, 0.498, 0.5944], ["Ga", 0.1661, 0.8328, 0.5863], ["Ga", 0.0072, 0.0005, 0.5953], ["Ga", 0.1641, 0.33, 0.5961], ["Ga", 0.3322, 0.6676, 0.5982], ["Ga", 0.3491, 0.154, 0.5971], ["Ga", 0.4996, 0.5017, 0.595], ["Ga", 0.6715, 0.8356, 0.5987], ["Ga", 0.4922, 0.0116, 0.595], ["Ga", 0.6683, 0.3363, 0.5956], ["Ga", 0.8431, 0.6715, 0.5985], ["Ga", 0.8315, 0.1683, 0.5959], ["N", 0.166, 0.6644, 0.5822], ["N", 0.3279, 0.9941, 0.5765], ["N", 0.1785, 0.1668, 0.5843], ["N", 0.3303, 0.5015, 0.5827], ["N", 0.5014, 0.8395, 0.585], ["N", 0.5009, 0.3328, 0.5827], ["N", 0.6725, 0.6702, 0.5835], ["N", 0.8384, 0.0029, 0.5837], ["N", 0.6675, 0.1691, 0.5815], ["N", 0.8343, 0.5046, 0.5818], ["N", 0.9999, 0.8341, 0.5803], ["N", 0.9993, 0.3318, 0.5804], ["Ga", 0.1669, 0.6641, 0.5396], ["Ga", 0.3343, 0.0013, 0.537], ["Ga", 0.1692, 0.167, 0.5414], ["Ga", 0.3326, 0.5001, 0.5409], ["Ga", 0.5004, 0.8344, 0.5419], ["Ga", 0.5002, 0.3331, 0.5408], ["Ga", 0.6681, 0.6677, 0.5415], ["Ga", 0.8334, 0.0004, 0.5412], ["Ga", 0.6674, 0.1674, 0.5403], ["Ga", 0.8331, 0.501, 0.5406], ["Ga", 0.9975, 0.833, 0.539], ["Ga", 0.9997, 0.3325, 0.5399], ["N", 0.0, 0.5, 0.5268], ["N", 0.1667, 0.8333, 0.5268], ["N", 0.0, 0.0, 0.5268], ["N", 0.1667, 0.3333, 0.5268], ["N", 0.3333, 0.6667, 0.5268], ["N", 0.3333, 0.1667, 0.5268], ["N", 0.5, 0.5, 0.5268], ["N", 0.6667, 0.8333, 0.5268], ["N", 0.5, 0.0, 0.5268], ["N", 0.6667, 0.3333, 0.5268], ["N", 0.8333, 0.6667, 0.5268], ["N", 0.8333, 0.1667, 0.5268], ["Ga", 0.0, 0.5, 0.4853], ["Ga", 0.1667, 0.8333, 0.4853], ["Ga", 0.0, 0.0, 0.4853], ["Ga", 0.1667, 0.3333, 0.4853], ["Ga", 0.3333, 0.6667, 0.4853], ["Ga", 0.3333, 0.1667, 0.4853], ["Ga", 0.5, 0.5, 0.4853], ["Ga", 0.6667, 0.8333, 0.4853], ["Ga", 0.5, 0.0, 0.4853], ["Ga", 0.6667, 0.3333, 0.4853], ["Ga", 0.8333, 0.6667, 0.4853], ["Ga", 0.8333, 0.1667, 0.4853], ["N", 0.1667, 0.6667, 0.4717], ["N", 0.3333, 1.0, 0.4717], ["N", 0.1667, 0.1667, 0.4717], ["N", 0.3333, 0.5, 0.4717], ["N", 0.5, 0.8333, 0.4717], ["N", 0.5, 0.3333, 0.4717], ["N", 0.6667, 0.6667, 0.4717], ["N", 0.8333, 1.0, 0.4717], ["N", 0.6667, 0.1667, 0.4717], ["N", 0.8333, 0.5, 0.4717], ["N", 0.0, 0.8333, 0.4717], ["N", 1.0, 0.3333, 0.4717], ["Ga", 0.1667, 0.6667, 0.4301], ["Ga", 0.3333, 1.0, 0.4301], ["Ga", 0.1667, 0.1667, 0.4301], ["Ga", 0.3333, 0.5, 0.4301], ["Ga", 0.5, 0.8333, 0.4301], ["Ga", 0.5, 0.3333, 0.4301], ["Ga", 0.6667, 0.6667, 0.4301], ["Ga", 0.8333, 1.0, 0.4301], ["Ga", 0.6667, 0.1667, 0.4301], ["Ga", 0.8333, 0.5, 0.4301], ["Ga", 0.0, 0.8333, 0.4301], ["Ga", 1.0, 0.3333, 0.4301], ["N", 0.0, 0.5, 0.4166], ["N", 0.1667, 0.8333, 0.4166], ["N", 0.0, 0.0, 0.4166], ["N", 0.1667, 0.3333, 0.4166], ["N", 0.3333, 0.6667, 0.4166], ["N", 0.3333, 0.1667, 0.4166], ["N", 0.5, 0.5, 0.4166], ["N", 0.6667, 0.8333, 0.4166], ["N", 0.5, 0.0, 0.4166], ["N", 0.6667, 0.3333, 0.4166], ["N", 0.8333, 0.6667, 0.4166], ["N", 0.8333, 0.1667, 0.4166], ["Ga", 0.0, 0.5, 0.375], ["Ga", 0.1667, 0.8333, 0.375], ["Ga", 0.0, 0.0, 0.375], ["Ga", 0.1667, 0.3333, 0.375], ["Ga", 0.3333, 0.6667, 0.375], ["Ga", 0.3333, 0.1667, 0.375], ["Ga", 0.5, 0.5, 0.375], ["Ga", 0.6667, 0.8333, 0.375], ["Ga", 0.5, 0.0, 0.375], ["Ga", 0.6667, 0.3333, 0.375], ["Ga", 0.8333, 0.6667, 0.375], ["Ga", 0.8333, 0.1667, 0.375], ["N", 0.1667, 0.6667, 0.3614], ["N", 0.3333, 1.0, 0.3614], ["N", 0.1667, 0.1667, 0.3614], ["N", 0.3333, 0.5, 0.3614], ["N", 0.5, 0.8333, 0.3614], ["N", 0.5, 0.3333, 0.3614], ["N", 0.6667, 0.6667, 0.3614], ["N", 0.8333, 1.0, 0.3614], ["N", 0.6667, 0.1667, 0.3614], ["N", 0.8333, 0.5, 0.3614], ["N", 0.0, 0.8333, 0.3614], ["N", 1.0, 0.3333, 0.3614], ["H", 0.3333, 1.0, 0.3398], ["H", 0.1667, 0.1667, 0.3398], ["H", 0.3333, 0.5, 0.3398], ["H", 0.5, 0.8333, 0.3398], ["H", 0.6667, 0.6667, 0.3398], ["H", 0.6667, 0.1667, 0.3398], ["H", 0.8333, 0.5, 0.3398], ["H", 0.0, 0.8333, 0.3398], ["H", 1.0, 0.3333, 0.3398], ["Ga", 0.9999, 0.4995, 0.9982], ["Ga", 0.173, 0.8349, 0.997], ["Ga", 0.0047, 0.9995, 0.0076], ["Ga", 0.1709, 0.3379, 0.0001], ["Ga", 0.3408, 0.6632, 0.9966], ["Ga", 0.3393, 0.1674, 0.0004], ["Ga", 0.5025, 0.4922, 0.0024], ["Ga", 0.6662, 0.8295, 0.0091], ["Ga", 0.5014, 0.0001, 0.9969], ["Ga", 0.6635, 0.3281, 0.0021], ["Ga", 0.8385, 0.6719, 0.9993], ["Ga", 0.8258, 0.1569, 0.0012], ["N", 0.1721, 0.6659, 0.0111], ["N", 0.336, 0.9989, 0.0127], ["N", 0.1702, 0.1684, 0.0131], ["N", 0.339, 0.5009, 0.014], ["N", 0.5009, 0.8337, 0.0132], ["N", 0.5, 0.3287, 0.0166], ["N", 0.6687, 0.6637, 0.0142], ["N", 0.8359, 0.9956, 0.0155], ["N", 0.6638, 0.1614, 0.0142], ["N", 0.833, 0.501, 0.0127], ["N", 0.0069, 0.8336, 0.014], ["N", 0.9964, 0.3286, 0.0128], ["Ga", 0.1675, 0.6666, 0.0536], ["Ga", 0.3337, 0.9996, 0.0543], ["Ga", 0.1698, 0.1694, 0.0558], ["Ga", 0.3342, 0.5012, 0.0551], ["Ga", 0.4967, 0.8335, 0.0555], ["Ga", 0.5, 0.3323, 0.0566], ["Ga", 0.667, 0.6639, 0.0564], ["Ga", 0.8342, 0.0015, 0.0575], ["Ga", 0.6651, 0.1654, 0.0553], ["Ga", 0.8337, 0.4997, 0.0546], ["Ga", 0.0015, 0.8313, 0.0558], ["Ga", 0.9997, 0.3337, 0.0546], ["N", 0.0, 0.5, 0.0687], ["N", 0.1667, 0.8333, 0.0687], ["N", 0.0, 0.0, 0.0687], ["N", 0.1667, 0.3333, 0.0687], ["N", 0.3333, 0.6667, 0.0687], ["N", 0.3333, 0.1667, 0.0687], ["N", 0.5, 0.5, 0.0687], ["N", 0.6667, 0.8333, 0.0687], ["N", 0.5, 0.0, 0.0687], ["N", 0.6667, 0.3333, 0.0687], ["N", 0.8333, 0.6667, 0.0687], ["N", 0.8333, 0.1667, 0.0687], ["Ga", 0.0, 0.5, 0.1102], ["Ga", 0.1667, 0.8333, 0.1102], ["Ga", 0.0, 0.0, 0.1102], ["Ga", 0.1667, 0.3333, 0.1102], ["Ga", 0.3333, 0.6667, 0.1102], ["Ga", 0.3333, 0.1667, 0.1102], ["Ga", 0.5, 0.5, 0.1102], ["Ga", 0.6667, 0.8333, 0.1102], ["Ga", 0.5, 0.0, 0.1102], ["Ga", 0.6667, 0.3333, 0.1102], ["Ga", 0.8333, 0.6667, 0.1102], ["Ga", 0.8333, 0.1667, 0.1102], ["N", 0.1667, 0.6667, 0.1238], ["N", 0.3333, 1.0, 0.1238], ["N", 0.1667, 0.1667, 0.1238], ["N", 0.3333, 0.5, 0.1238], ["N", 0.5, 0.8333, 0.1238], ["N", 0.5, 0.3333, 0.1238], ["N", 0.6667, 0.6667, 0.1238], ["N", 0.8333, 1.0, 0.1238], ["N", 0.6667, 0.1667, 0.1238], ["N", 0.8333, 0.5, 0.1238], ["N", 0.0, 0.8333, 0.1238], ["N", 1.0, 0.3333, 0.1238], ["Ga", 0.1667, 0.6667, 0.1654], ["Ga", 0.3333, 1.0, 0.1654], ["Ga", 0.1667, 0.1667, 0.1654], ["Ga", 0.3333, 0.5, 0.1654], ["Ga", 0.5, 0.8333, 0.1654], ["Ga", 0.5, 0.3333, 0.1654], ["Ga", 0.6667, 0.6667, 0.1654], ["Ga", 0.8333, 1.0, 0.1654], ["Ga", 0.6667, 0.1667, 0.1654], ["Ga", 0.8333, 0.5, 0.1654], ["Ga", 0.0, 0.8333, 0.1654], ["Ga", 1.0, 0.3333, 0.1654], ["N", 0.0, 0.5, 0.179], ["N", 0.1667, 0.8333, 0.179], ["N", 0.0, 0.0, 0.179], ["N", 0.1667, 0.3333, 0.179], ["N", 0.3333, 0.6667, 0.179], ["N", 0.3333, 0.1667, 0.179], ["N", 0.5, 0.5, 0.179], ["N", 0.6667, 0.8333, 0.179], ["N", 0.5, 0.0, 0.179], ["N", 0.6667, 0.3333, 0.179], ["N", 0.8333, 0.6667, 0.179], ["N", 0.8333, 0.1667, 0.179], ["Ga", 0.0, 0.5, 0.2205], ["Ga", 0.1667, 0.8333, 0.2205], ["Ga", 0.0, 0.0, 0.2205], ["Ga", 0.1667, 0.3333, 0.2205], ["Ga", 0.3333, 0.6667, 0.2205], ["Ga", 0.3333, 0.1667, 0.2205], ["Ga", 0.5, 0.5, 0.2205], ["Ga", 0.6667, 0.8333, 0.2205], ["Ga", 0.5, 0.0, 0.2205], ["Ga", 0.6667, 0.3333, 0.2205], ["Ga", 0.8333, 0.6667, 0.2205], ["Ga", 0.8333, 0.1667, 0.2205], ["N", 0.1667, 0.6667, 0.2341], ["N", 0.3333, 1.0, 0.2341], ["N", 0.1667, 0.1667, 0.2341], ["N", 0.3333, 0.5, 0.2341], ["N", 0.5, 0.8333, 0.2341], ["N", 0.5, 0.3333, 0.2341], ["N", 0.6667, 0.6667, 0.2341], ["N", 0.8333, 1.0, 0.2341], ["N", 0.6667, 0.1667, 0.2341], ["N", 0.8333, 0.5, 0.2341], ["N", 0.0, 0.8333, 0.2341], ["N", 1.0, 0.3333, 0.2341], ["H", 0.3333, 1.0, 0.2557], ["H", 0.1667, 0.1667, 0.2557], ["H", 0.3333, 0.5, 0.2557], ["H", 0.5, 0.8333, 0.2557], ["H", 0.6667, 0.6667, 0.2557], ["H", 0.6667, 0.1667, 0.2557], ["H", 0.8333, 0.5, 0.2557], ["H", 0.0, 0.8333, 0.2557], ["H", 1.0, 0.3333, 0.2557], ["O", 0.8251, 0.9795, 0.8438], ["O", 0.4188, 0.7352, 0.7349], ["O", 0.7112, 0.3576, 0.6352], ["La", 0.9663, 0.2832, 0.9403], ["La", 0.1365, 0.7821, 0.7897], ["O", 0.9939, 0.2316, 0.7168], ["O", 0.4638, 0.1311, 0.8718], ["La", 0.3128, 0.4512, 0.6659], ["N", 0.8929, 0.7055, 0.6379], ["O", 0.883, 0.2679, 0.8644], ["O", 0.722, 0.5884, 0.8873], ["O", 0.5224, 0.6091, 0.8078], ["La", 0.2124, 0.0109, 0.8594], ["O", 0.167, 0.5427, 0.8834], ["O", 0.7947, 0.1014, 0.9641], ["O", 0.5087, 0.7055, 0.6899], ["O", 0.9285, 0.8587, 0.6787], ["N", 0.1105, 0.3107, 0.6356], ["O", 0.1807, 0.1904, 0.6827], ["La", 0.79, 0.1283, 0.741], ["O", 0.5262, 0.4598, 0.9648], ["La", 0.3788, 0.4771, 0.9302], ["La", 0.2063, 0.694, 0.9266], ["O", 0.301, 0.8833, 0.6802], ["O", 0.9131, 0.619, 0.7659], ["La", 0.5216, 0.8088, 0.784], ["B", 0.6245, 0.6098, 0.7903], ["O", 0.4934, 0.9771, 0.9583], ["O", 0.1207, 0.9238, 0.7519], ["B", 0.6837, 0.6831, 0.8948], ["B", 0.1672, 0.555, 0.8086], ["O", 0.2896, 0.2458, 0.8421], ["La", 0.1359, 0.3286, 0.8615], ["O", 0.8537, 0.7118, 0.9616], ["B", 0.9717, 0.5646, 0.746], ["O", 0.6208, 0.2139, 0.7581], ["La", 0.1711, 0.4915, 0.7356], ["O", 0.1095, 0.1939, 0.7845], ["B", 0.5365, 0.1204, 0.7793], ["O", 0.7235, 0.735, 0.779], ["O", 0.5123, 0.3355, 0.9225], ["La", 0.6228, 0.9006, 0.9319], ["La", 0.9473, 0.5337, 0.8663], ["O", 0.7131, 0.0997, 0.8966], ["La", 0.7816, 0.4103, 0.7951], ["O", 0.1795, 0.5231, 0.6892], ["La", 0.9223, 0.9823, 0.7977], ["La", 0.6728, 0.6183, 0.6654], ["O", 0.4774, 0.8598, 0.829], ["La", 0.9607, 0.1045, 0.6684], ["O", 0.9834, 0.4914, 0.9594], ["O", 0.7314, 0.0375, 0.7894], ["O", 0.2302, 0.4876, 0.8233], ["B", 0.8256, 0.345, 0.6373], ["O", 0.7202, 0.5791, 0.7118], ["O", 0.7337, 0.4094, 0.842], ["O", 0.4378, 0.9819, 0.7733], ["La", 0.4122, 0.0714, 0.9222], ["B", 0.8344, 0.9005, 0.865], ["B", 0.5047, 0.3225, 0.9541], ["O", 0.676, 0.8458, 0.6379], ["O", 0.8888, 0.9822, 0.7457], ["La", 0.776, 0.5081, 0.9346], ["O", 0.2232, 0.8847, 0.8988], ["O", 0.0168, 0.9718, 0.6347], ["O", 0.9818, 0.6469, 0.9103], ["O", 0.6238, 0.3052, 0.9635], ["La", 0.0164, 0.867, 0.9256], ["N", 0.0772, 0.6564, 0.7267], ["La", 0.8867, 0.7754, 0.7326], ["O", 0.4888, 0.5044, 0.6334], ["La", 0.1043, 0.6579, 0.6702], ["O", 0.6258, 0.6813, 0.9205], ["O", 0.3331, 0.3794, 0.7465], ["O", 0.1815, 0.3649, 0.9623], ["O", 0.9548, 0.9185, 0.8766], ["La", 0.3315, 0.3651, 0.7975], ["B", 0.9471, 0.8421, 0.6495], ["La", 0.528, 0.3637, 0.8672], ["O", 0.7022, 0.7934, 0.8762], ["O", 0.6064, 0.4794, 0.7832], ["B", 0.5091, 0.7877, 0.7119], ["O", 0.2088, 0.1107, 0.9077], ["B", 0.9969, 0.3346, 0.6363], ["O", 0.0759, 0.8973, 0.8192], ["La", 0.5378, 0.3748, 0.7301], ["O", 0.4365, 0.8068, 0.903], ["O", 0.8251, 0.3465, 0.9058], ["La", 0.4067, 0.6812, 0.8624], ["La", 0.6431, 0.0763, 0.8414], ["O", 0.5596, 0.1729, 0.8065], ["O", 0.5902, 0.9344, 0.7093], ["N", 0.8442, 0.2196, 0.6375], ["La", 0.312, 0.9066, 0.7285], ["O", 0.0126, 0.0795, 0.9352], ["N", 0.976, 0.4576, 0.6353], ["La", 0.3554, 0.1432, 0.669], ["O", 0.9322, 0.4236, 0.7513], ["O", 0.4826, 0.3813, 0.6835], ["B", 0.124, 0.157, 0.9178], ["O", 0.2464, 0.6289, 0.7841], ["La", 0.1472, 0.1453, 0.735], ["B", 0.8037, 0.2354, 0.8891], ["O", 0.3984, 0.4812, 0.879], ["O", 0.3709, 0.203, 0.962], ["O", 0.1778, 0.8551, 0.9584], ["N", 0.432, 0.076, 0.6277], ["O", 0.1444, 0.2857, 0.9088], ["N", 0.0476, 0.5604, 0.818], ["La", 0.5017, 0.8849, 0.6558], ["O", 0.3168, 0.6805, 0.6375], ["O", 0.3634, 0.1329, 0.7187], ["O", 0.3808, 0.6679, 0.9585]]}, "structure_after_r2scan": {"lattice_angstrom": [[9.567, 5.524, 0.0], [-9.567, 5.524, 0.0], [0.0, 0.0, 47.114]], "sites_fractional": [["Ga", 0.9954, 0.4967, 0.5947], ["Ga", 0.1667, 0.8335, 0.5878], ["Ga", 0.0033, 0.9968, 0.5961], ["Ga", 0.16, 0.3269, 0.5962], ["Ga", 0.3293, 0.6641, 0.5981], ["Ga", 0.3452, 0.1515, 0.597], ["Ga", 0.4958, 0.4994, 0.5954], ["Ga", 0.6676, 0.834, 0.5992], ["Ga", 0.4881, 0.0087, 0.5956], ["Ga", 0.6652, 0.3345, 0.5954], ["Ga", 0.8395, 0.6684, 0.5986], ["Ga", 0.8275, 0.1649, 0.5958], ["N", 0.1637, 0.6633, 0.5823], ["N", 0.3269, 0.9932, 0.5762], ["N", 0.1743, 0.1634, 0.5844], ["N", 0.327, 0.4983, 0.5825], ["N", 0.4982, 0.8371, 0.5849], ["N", 0.4983, 0.3313, 0.5827], ["N", 0.6688, 0.6682, 0.5836], ["N", 0.8357, 0.0006, 0.5837], ["N", 0.6635, 0.1665, 0.5817], ["N", 0.8321, 0.5022, 0.5818], ["N", 0.9988, 0.8321, 0.5808], ["N", 0.9957, 0.3299, 0.5804], ["Ga", 0.1667, 0.6646, 0.54], ["Ga", 0.334, 0.0008, 0.5371], ["Ga", 0.1686, 0.1664, 0.5418], ["Ga", 0.3321, 0.4997, 0.5411], ["Ga", 0.5, 0.8343, 0.5422], ["Ga", 0.4998, 0.3331, 0.5409], ["Ga", 0.6676, 0.6675, 0.5418], ["Ga", 0.8331, 0.0001, 0.5414], ["Ga", 0.6667, 0.1669, 0.5405], ["Ga", 0.833, 0.5009, 0.5407], ["Ga", 0.9979, 0.8329, 0.5396], ["Ga", 0.9994, 0.3325, 0.5401], ["N", 0.0, 0.5, 0.5268], ["N", 0.1667, 0.8333, 0.5268], ["N", 0.0, 0.0, 0.5268], ["N", 0.1667, 0.3333, 0.5268], ["N", 0.3333, 0.6667, 0.5268], ["N", 0.3333, 0.1667, 0.5268], ["N", 0.5, 0.5, 0.5268], ["N", 0.6667, 0.8333, 0.5268], ["N", 0.5, 0.0, 0.5268], ["N", 0.6667, 0.3333, 0.5268], ["N", 0.8333, 0.6667, 0.5268], ["N", 0.8333, 0.1667, 0.5268], ["Ga", 0.0, 0.5, 0.4853], ["Ga", 0.1667, 0.8333, 0.4853], ["Ga", 0.0, 0.0, 0.4853], ["Ga", 0.1667, 0.3333, 0.4853], ["Ga", 0.3333, 0.6667, 0.4853], ["Ga", 0.3333, 0.1667, 0.4853], ["Ga", 0.5, 0.5, 0.4853], ["Ga", 0.6667, 0.8333, 0.4853], ["Ga", 0.5, 0.0, 0.4853], ["Ga", 0.6667, 0.3333, 0.4853], ["Ga", 0.8333, 0.6667, 0.4853], ["Ga", 0.8333, 0.1667, 0.4853], ["N", 0.1667, 0.6667, 0.4717], ["N", 0.3333, 1.0, 0.4717], ["N", 0.1667, 0.1667, 0.4717], ["N", 0.3333, 0.5, 0.4717], ["N", 0.5, 0.8333, 0.4717], ["N", 0.5, 0.3333, 0.4717], ["N", 0.6667, 0.6667, 0.4717], ["N", 0.8333, 1.0, 0.4717], ["N", 0.6667, 0.1667, 0.4717], ["N", 0.8333, 0.5, 0.4717], ["N", 0.0, 0.8333, 0.4717], ["N", 1.0, 0.3333, 0.4717], ["Ga", 0.1667, 0.6667, 0.4301], ["Ga", 0.3333, 1.0, 0.4301], ["Ga", 0.1667, 0.1667, 0.4301], ["Ga", 0.3333, 0.5, 0.4301], ["Ga", 0.5, 0.8333, 0.4301], ["Ga", 0.5, 0.3333, 0.4301], ["Ga", 0.6667, 0.6667, 0.4301], ["Ga", 0.8333, 1.0, 0.4301], ["Ga", 0.6667, 0.1667, 0.4301], ["Ga", 0.8333, 0.5, 0.4301], ["Ga", 0.0, 0.8333, 0.4301], ["Ga", 1.0, 0.3333, 0.4301], ["N", 0.0, 0.5, 0.4166], ["N", 0.1667, 0.8333, 0.4166], ["N", 0.0, 0.0, 0.4166], ["N", 0.1667, 0.3333, 0.4166], ["N", 0.3333, 0.6667, 0.4166], ["N", 0.3333, 0.1667, 0.4166], ["N", 0.5, 0.5, 0.4166], ["N", 0.6667, 0.8333, 0.4166], ["N", 0.5, 0.0, 0.4166], ["N", 0.6667, 0.3333, 0.4166], ["N", 0.8333, 0.6667, 0.4166], ["N", 0.8333, 0.1667, 0.4166], ["Ga", 0.0, 0.5, 0.375], ["Ga", 0.1667, 0.8333, 0.375], ["Ga", 0.0, 0.0, 0.375], ["Ga", 0.1667, 0.3333, 0.375], ["Ga", 0.3333, 0.6667, 0.375], ["Ga", 0.3333, 0.1667, 0.375], ["Ga", 0.5, 0.5, 0.375], ["Ga", 0.6667, 0.8333, 0.375], ["Ga", 0.5, 0.0, 0.375], ["Ga", 0.6667, 0.3333, 0.375], ["Ga", 0.8333, 0.6667, 0.375], ["Ga", 0.8333, 0.1667, 0.375], ["N", 0.1667, 0.6667, 0.3614], ["N", 0.3333, 1.0, 0.3614], ["N", 0.1667, 0.1667, 0.3614], ["N", 0.3333, 0.5, 0.3614], ["N", 0.5, 0.8333, 0.3614], ["N", 0.5, 0.3333, 0.3614], ["N", 0.6667, 0.6667, 0.3614], ["N", 0.8333, 1.0, 0.3614], ["N", 0.6667, 0.1667, 0.3614], ["N", 0.8333, 0.5, 0.3614], ["N", 0.0, 0.8333, 0.3614], ["N", 1.0, 0.3333, 0.3614], ["H", 0.3333, 1.0, 0.3398], ["H", 0.1667, 0.1667, 0.3398], ["H", 0.3333, 0.5, 0.3398], ["H", 0.5, 0.8333, 0.3398], ["H", 0.6667, 0.6667, 0.3398], ["H", 0.6667, 0.1667, 0.3398], ["H", 0.8333, 0.5, 0.3398], ["H", 0.0, 0.8333, 0.3398], ["H", 1.0, 0.3333, 0.3398], ["Ga", 0.9974, 0.5013, 0.9976], ["Ga", 0.1708, 0.8375, 0.9975], ["Ga", 0.0073, 0.0085, 0.0008], ["Ga", 0.1698, 0.3448, 0.9988], ["Ga", 0.343, 0.6675, 0.9975], ["Ga", 0.3372, 0.1719, 0.0003], ["Ga", 0.5002, 0.4969, 0.0019], ["Ga", 0.6666, 0.8323, 0.0083], ["Ga", 0.4988, 0.002, 0.9973], ["Ga", 0.6613, 0.3325, 0.0009], ["Ga", 0.8385, 0.6756, 0.0], ["Ga", 0.8238, 0.1585, 0.9995], ["N", 0.1712, 0.6678, 0.0111], ["N", 0.3345, 0.0028, 0.0129], ["N", 0.1695, 0.175, 0.0125], ["N", 0.3377, 0.5035, 0.0144], ["N", 0.5025, 0.8388, 0.0141], ["N", 0.4992, 0.3334, 0.0163], ["N", 0.6671, 0.6659, 0.0146], ["N", 0.8377, 0.9992, 0.0141], ["N", 0.6634, 0.166, 0.0134], ["N", 0.832, 0.5036, 0.0129], ["N", 0.007, 0.8422, 0.0134], ["N", 0.9937, 0.3304, 0.0123], ["Ga", 0.1673, 0.6666, 0.0534], ["Ga", 0.3335, 0.0002, 0.0542], ["Ga", 0.1682, 0.169, 0.0547], ["Ga", 0.3336, 0.5007, 0.0551], ["Ga", 0.4974, 0.8341, 0.0555], ["Ga", 0.4999, 0.3329, 0.0562], ["Ga", 0.6666, 0.6643, 0.0561], ["Ga", 0.8358, 0.0021, 0.0562], ["Ga", 0.6654, 0.1662, 0.0546], ["Ga", 0.8334, 0.4999, 0.0544], ["Ga", 0.0019, 0.8345, 0.0549], ["Ga", 0.9993, 0.3335, 0.054], ["N", 0.0, 0.5, 0.0687], ["N", 0.1667, 0.8333, 0.0687], ["N", 0.0, 0.0, 0.0687], ["N", 0.1667, 0.3333, 0.0687], ["N", 0.3333, 0.6667, 0.0687], ["N", 0.3333, 0.1667, 0.0687], ["N", 0.5, 0.5, 0.0687], ["N", 0.6667, 0.8333, 0.0687], ["N", 0.5, 0.0, 0.0687], ["N", 0.6667, 0.3333, 0.0687], ["N", 0.8333, 0.6667, 0.0687], ["N", 0.8333, 0.1667, 0.0687], ["Ga", 0.0, 0.5, 0.1102], ["Ga", 0.1667, 0.8333, 0.1102], ["Ga", 0.0, 0.0, 0.1102], ["Ga", 0.1667, 0.3333, 0.1102], ["Ga", 0.3333, 0.6667, 0.1102], ["Ga", 0.3333, 0.1667, 0.1102], ["Ga", 0.5, 0.5, 0.1102], ["Ga", 0.6667, 0.8333, 0.1102], ["Ga", 0.5, 0.0, 0.1102], ["Ga", 0.6667, 0.3333, 0.1102], ["Ga", 0.8333, 0.6667, 0.1102], ["Ga", 0.8333, 0.1667, 0.1102], ["N", 0.1667, 0.6667, 0.1238], ["N", 0.3333, 1.0, 0.1238], ["N", 0.1667, 0.1667, 0.1238], ["N", 0.3333, 0.5, 0.1238], ["N", 0.5, 0.8333, 0.1238], ["N", 0.5, 0.3333, 0.1238], ["N", 0.6667, 0.6667, 0.1238], ["N", 0.8333, 1.0, 0.1238], ["N", 0.6667, 0.1667, 0.1238], ["N", 0.8333, 0.5, 0.1238], ["N", 0.0, 0.8333, 0.1238], ["N", 1.0, 0.3333, 0.1238], ["Ga", 0.1667, 0.6667, 0.1654], ["Ga", 0.3333, 1.0, 0.1654], ["Ga", 0.1667, 0.1667, 0.1654], ["Ga", 0.3333, 0.5, 0.1654], ["Ga", 0.5, 0.8333, 0.1654], ["Ga", 0.5, 0.3333, 0.1654], ["Ga", 0.6667, 0.6667, 0.1654], ["Ga", 0.8333, 1.0, 0.1654], ["Ga", 0.6667, 0.1667, 0.1654], ["Ga", 0.8333, 0.5, 0.1654], ["Ga", 0.0, 0.8333, 0.1654], ["Ga", 1.0, 0.3333, 0.1654], ["N", 0.0, 0.5, 0.179], ["N", 0.1667, 0.8333, 0.179], ["N", 0.0, 0.0, 0.179], ["N", 0.1667, 0.3333, 0.179], ["N", 0.3333, 0.6667, 0.179], ["N", 0.3333, 0.1667, 0.179], ["N", 0.5, 0.5, 0.179], ["N", 0.6667, 0.8333, 0.179], ["N", 0.5, 0.0, 0.179], ["N", 0.6667, 0.3333, 0.179], ["N", 0.8333, 0.6667, 0.179], ["N", 0.8333, 0.1667, 0.179], ["Ga", 0.0, 0.5, 0.2205], ["Ga", 0.1667, 0.8333, 0.2205], ["Ga", 0.0, 0.0, 0.2205], ["Ga", 0.1667, 0.3333, 0.2205], ["Ga", 0.3333, 0.6667, 0.2205], ["Ga", 0.3333, 0.1667, 0.2205], ["Ga", 0.5, 0.5, 0.2205], ["Ga", 0.6667, 0.8333, 0.2205], ["Ga", 0.5, 0.0, 0.2205], ["Ga", 0.6667, 0.3333, 0.2205], ["Ga", 0.8333, 0.6667, 0.2205], ["Ga", 0.8333, 0.1667, 0.2205], ["N", 0.1667, 0.6667, 0.2341], ["N", 0.3333, 1.0, 0.2341], ["N", 0.1667, 0.1667, 0.2341], ["N", 0.3333, 0.5, 0.2341], ["N", 0.5, 0.8333, 0.2341], ["N", 0.5, 0.3333, 0.2341], ["N", 0.6667, 0.6667, 0.2341], ["N", 0.8333, 1.0, 0.2341], ["N", 0.6667, 0.1667, 0.2341], ["N", 0.8333, 0.5, 0.2341], ["N", 0.0, 0.8333, 0.2341], ["N", 1.0, 0.3333, 0.2341], ["H", 0.3333, 1.0, 0.2557], ["H", 0.1667, 0.1667, 0.2557], ["H", 0.3333, 0.5, 0.2557], ["H", 0.5, 0.8333, 0.2557], ["H", 0.6667, 0.6667, 0.2557], ["H", 0.6667, 0.1667, 0.2557], ["H", 0.8333, 0.5, 0.2557], ["H", 0.0, 0.8333, 0.2557], ["H", 1.0, 0.3333, 0.2557], ["O", 0.8581, 0.0203, 0.8445], ["O", 0.393, 0.7145, 0.7363], ["O", 0.7045, 0.3527, 0.6348], ["La", 0.9641, 0.296, 0.9389], ["La", 0.1051, 0.7564, 0.7924], ["O", 0.9692, 0.215, 0.7157], ["O", 0.4408, 0.1232, 0.8706], ["La", 0.2976, 0.4394, 0.6667], ["N", 0.8801, 0.6952, 0.6382], ["O", 0.8537, 0.2313, 0.8771], ["O", 0.7113, 0.5788, 0.8796], ["O", 0.4815, 0.5893, 0.8107], ["La", 0.1941, 0.9924, 0.8609], ["O", 0.1215, 0.4991, 0.8902], ["O", 0.7943, 0.1071, 0.9621], ["O", 0.4896, 0.6898, 0.6913], ["O", 0.9134, 0.8449, 0.6792], ["N", 0.1002, 0.3017, 0.6349], ["O", 0.1613, 0.1771, 0.6826], ["La", 0.7652, 0.1076, 0.7413], ["O", 0.5119, 0.4681, 0.9636], ["La", 0.3699, 0.4926, 0.9275], ["La", 0.1862, 0.6819, 0.9277], ["O", 0.2806, 0.869, 0.6808], ["O", 0.8864, 0.5996, 0.7667], ["La", 0.4966, 0.7955, 0.7864], ["B", 0.5879, 0.5902, 0.7942], ["O", 0.4856, 0.9775, 0.959], ["O", 0.0947, 0.9043, 0.7542], ["B", 0.7035, 0.6932, 0.8885], ["B", 0.1182, 0.5145, 0.8113], ["O", 0.2541, 0.2204, 0.8426], ["La", 0.0861, 0.2655, 0.866], ["O", 0.8446, 0.7163, 0.9629], ["B", 0.943, 0.5441, 0.7465], ["O", 0.5932, 0.1959, 0.7574], ["La", 0.1421, 0.4689, 0.7363], ["O", 0.0736, 0.1761, 0.7828], ["B", 0.5092, 0.102, 0.7785], ["O", 0.6876, 0.715, 0.7827], ["O", 0.4951, 0.3423, 0.9218], ["La", 0.5975, 0.8803, 0.9333], ["La", 0.9153, 0.4964, 0.8689], ["O", 0.6395, 0.0744, 0.9004], ["La", 0.7493, 0.3879, 0.7956], ["O", 0.1659, 0.513, 0.6899], ["La", 0.8949, 0.9611, 0.7976], ["La", 0.6584, 0.6001, 0.6664], ["O", 0.4464, 0.8473, 0.8313], ["La", 0.9424, 0.0932, 0.6687], ["O", 0.9716, 0.4938, 0.9591], ["O", 0.7068, 0.0133, 0.7877], ["O", 0.1628, 0.4355, 0.8278], ["B", 0.8187, 0.3397, 0.6372], ["O", 0.6943, 0.5599, 0.7129], ["O", 0.7051, 0.3474, 0.8437], ["O", 0.4144, 0.9624, 0.7727], ["La", 0.411, 0.0778, 0.9234], ["B", 0.8545, 0.9318, 0.8651], ["B", 0.4905, 0.3305, 0.9537], ["O", 0.6693, 0.8478, 0.6382], ["O", 0.8634, 0.9603, 0.7443], ["La", 0.7522, 0.5171, 0.9332], ["O", 0.2271, 0.8726, 0.8996], ["O", 0.0042, 0.9613, 0.6353], ["O", 0.9649, 0.6458, 0.9093], ["O", 0.613, 0.3164, 0.9629], ["La", 0.0072, 0.864, 0.9277], ["N", 0.0438, 0.6346, 0.7261], ["La", 0.8652, 0.7555, 0.7334], ["O", 0.4787, 0.499, 0.6336], ["La", 0.0841, 0.645, 0.6721], ["O", 0.6727, 0.704, 0.9162], ["O", 0.3037, 0.3595, 0.7469], ["O", 0.1801, 0.4031, 0.9623], ["O", 0.9707, 0.9667, 0.8812], ["La", 0.2869, 0.3472, 0.799], ["B", 0.9332, 0.831, 0.6501], ["La", 0.504, 0.3565, 0.8656], ["O", 0.73, 0.804, 0.8697], ["O", 0.5735, 0.46, 0.7883], ["B", 0.484, 0.7687, 0.7136], ["O", 0.2034, 0.0924, 0.9141], ["B", 0.9887, 0.328, 0.6361], ["O", 0.0493, 0.8746, 0.8217], ["La", 0.5085, 0.3577, 0.7313], ["O", 0.4121, 0.7323, 0.905], ["O", 0.7678, 0.3234, 0.9108], ["La", 0.3472, 0.6429, 0.86], ["La", 0.6024, 0.0751, 0.8453], ["O", 0.5274, 0.1543, 0.8054], ["O", 0.5619, 0.9158, 0.7106], ["N", 0.8351, 0.2132, 0.6372], ["La", 0.2842, 0.8875, 0.7298], ["O", 0.0473, 0.0872, 0.9507], ["N", 0.9693, 0.4517, 0.6351], ["La", 0.3309, 0.1224, 0.67], ["O", 0.9042, 0.4039, 0.7518], ["O", 0.4624, 0.363, 0.6839], ["B", 0.1375, 0.1519, 0.9281], ["O", 0.2056, 0.5815, 0.7875], ["La", 0.1199, 0.1253, 0.7352], ["B", 0.7497, 0.2082, 0.8965], ["O", 0.3795, 0.4705, 0.8775], ["O", 0.361, 0.2101, 0.9622], ["O", 0.1684, 0.8495, 0.959], ["N", 0.4163, 0.0663, 0.6278], ["O", 0.1397, 0.2646, 0.9143], ["N", 0.0071, 0.5368, 0.8199], ["La", 0.4854, 0.8681, 0.6576], ["O", 0.3102, 0.6705, 0.6371], ["O", 0.3369, 0.1135, 0.7194], ["O", 0.406, 0.6864, 0.9609]]}, "definitions": "The barrier for holes is the channel's valence edge less the insulator's, and that for electrons is the insulator's conduction edge less the channel's. By our own rule, the glass's valence edge passes over one filled level for every 20 anions, which in oxides usually puts it 0.2 to 0.7 eV under the highest, and with nitrogen can put it further. Its conduction edge passes over up to as many empty levels that are spread over fewer than ten atoms.", "run_times": ["r²SCAN and HSE06 on the channel's crystal (4 atoms): 11 s on 16 vCPUs (Intel Xeon).", "melt, quench and vibrations of the glass with PET-MAD, 6 runs (97 atoms): 753 to 2,177 s each on 4 vCPUs (AMD EPYC, Intel Xeon).", "r²SCAN relaxation of the glass in the DFT code, 6 runs (97 atoms): 154 to 591 s each on 16 vCPUs (AMD EPYC, Intel Xeon).", "levels of the glass in the DFT code, once with HSE06 and twice with dielectric-dependent PBE0, 6 runs (97 atoms): 219 to 763 s each on 16 vCPUs (AMD EPYC, Intel Xeon).", "melt and quench of the insulator on the channel with PET-MAD, 10 runs (281 atoms): 943 to 2,924 s each on 16 vCPUs (AMD EPYC).", "r²SCAN relaxation of the stack in the DFT code, 10 runs (371 atoms): 449 to 1,200 s each on 16 vCPUs (AMD EPYC, Intel Xeon)."]}